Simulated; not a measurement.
{"title": "The resistivity that dilute C adds to Ni2Si", "method": "Plane-wave PAW DFT in our DFT code, at 570 eV with a Fermi–Dirac smearing of 0.1 eV. In a small cell of 72 sites, r²SCAN relaxed each defect from one or more shaken starts with no symmetry, and the lowest end was searched for lower electronic and magnetic states in each functional but LAK, which is run without spin, and only where r²SCAN finds no moment. A moment that gains under 0.01 eV is dropped. That form, and up to two within 0.2 eV of it, were then relaxed with their symmetry held in a large cell of 192 sites at the crystal's own lattice, which chose between them. The resistivity is that of a lone defect in the infinite metal, to all orders in the large cell's self-consistent potential (on 3×3×3 k-points), and is averaged over its equivalent sites and orientations. One at.% is one defect for each 100 of the crystal's atoms. At the Si site, a separate search in that small cell began with the guest in holes beside the empty site, or in the place of an unlike neighbour that had moved onto it. A few of its lowest new ends were further starts, and were ranked in the large cell too. One is taken if it's lower by about 0.02 eV or more. PBEsol, RPBE and LAK take the same structure, scaled to their own volume of the crystal. It's the cold, dilute limit, with no phonons, clusters or Kondo effect, and with no spin–orbit coupling unless that is named.", "our tests": "In our r²SCAN tests on about ten symmetric defects in six good metals, a denser mesh or a smearing of 0.04 eV changed the resistivity by at most 2%, and a cell of half the size by at most 4% (or 5% for one very weak scatterer). On 28 impurities' places, about twice as many fresh starts of the same kinds found nothing lower by more than about 0.01 eV, but other kinds of start often did. The functionals' spread is no bound on the error. Every guest between the sites also had a separate search, which began with it in a host atom's place. That found a lower form for about one in twelve, all in compounds, and their records give that form or tell of it. About half of all the guests between the sites also had a wider search in VASP, which led to a form lower than ours for about 4% of them, so some of the rest probably have one too. Where H, B, C, N, O, F, P, S, Cl or Ar stands for a host atom, it was also searched from farther off that site. That found a lower form or pair at about one site in five, as their records say. Other guests had that search only in a few roomy hosts. About 600 of the searched sites also had a wider search in VASP, which led to a still lower form or pair at about 4% of them, so some of the rest probably have one too.", "lab check": "This method passed its lab check on elemental metals. The main method differed from the measured residual resistivities of 67 solutes and vacancies, in 12 elemental metals, by 30% on average, where our limit for passing is 35%. The 6 vacancies were off by a factor of 1.6 on average (5 too high), and the 12 solutes in cobalt by a factor of 1.6 on average (11 too low). The worst was a magnetic solute, too low by a factor of 4.9 in r²SCAN, but within a quarter in three other functionals. The main method differed from 6 less certain values, among them Ru's only two, by a factor of 2.3 on average. We found no measurement for Rh, Ir or a compound.", "host": {"formula": "Ni2Si", "structure": "δ phase", "space group": "Pnma (62)", "a, b and c in r²SCAN, Å": [4.929, 3.699, 7.012]}, "defects": [{"defect": "C between the sites", "the added resistivity in the dilute limit, in µΩ·cm per at.%, as a mean over directions": {"r²SCAN": 17.8, "PBEsol": 18.1, "RPBE": 18.5, "LAK": 18.2}, "the methods' range, as % of their mean": 4, "that resistivity along each axis, in r²SCAN": {"a": 17.3, "b": 16.5, "c": 19.7}, "that resistivity from the small cell, in r²SCAN": {"relaxed": 17.6}, "the relaxed defect, in r²SCAN": {"nearest atoms' distances from it, Å (and those of their sites in the perfect crystal)": ["2 Si at 1.82 (1.60)", "2 Ni at 1.91 (1.73)", "2 Ni at 1.98 (1.91)"], "largest move of a host atom, Å": 0.22, "swelling of the crystal at a fixed number of sites, Å³, from the stress": 9.2, "Bader charge, e": -2.02, "host atoms' median Bader charges, e": {"Si": 0.56}}, "search": {"starts": 11, "of which ended in this form": 1, "next lowest ends, in r²SCAN": [{"eV higher, in the small cell": 0.29, "nearest atoms": {"Si": 2, "Ni": 4}, "shortest distance, Å": 1.8}, {"eV higher, in the small cell": 0.39, "nearest atoms": {"Si": 1, "Ni": 5}, "shortest distance, Å": 1.78}, {"eV higher, in the small cell": 1.36, "nearest atoms": {"Ni": 3, "Si": 2}, "shortest distance, Å": 1.82}]}}, {"defect": "C on the Si site", "the added resistivity in the dilute limit, in µΩ·cm per at.%, as a mean over directions": {"r²SCAN": 14.8, "PBEsol": 14.6, "RPBE": 14.4, "LAK": 15.4}, "the methods' range, as % of their mean": 7, "that resistivity along each axis, in r²SCAN": {"a": 14.6, "b": 14.8, "c": 14.9}, "that resistivity from the small cell, in r²SCAN": {"relaxed": 14.8, "with the host's atoms left on their sites": 6.87}, "the relaxed defect, in r²SCAN": {"nearest atoms' distances from it, Å (and those of their sites in the perfect crystal)": ["1 Ni at 1.93 (2.17)", "1 Ni at 1.99 (2.12)", "2 Ni at 2.00 (2.49)", "2 Ni at 2.05 (2.10)"], "largest move of a host atom, Å": 0.52, "distance from the site's middle, Å": 0.36, "swelling of the crystal at a fixed number of sites, Å³, from the stress": -3.0, "Bader charge, e": -0.81, "host atoms' median Bader charges, e": {"Si": 0.56}}, "search": {"starts": 8, "of which ended in this form": 6, "next lowest ends, in r²SCAN": [{"eV higher, in the large cell": 0.06, "nearest atoms": {"Ni": 6}, "shortest distance, Å": 1.94}, {"eV higher, in the large cell": 0.08, "nearest atoms": {"Ni": 5}, "shortest distance, Å": 1.87}]}}, {"defect": "C bound to a vacancy on the Ni site 4c (number 1)", "the added resistivity in the dilute limit, in µΩ·cm per at.%, as a mean over directions": {"r²SCAN": 24.6, "PBEsol": 24.7, "RPBE": 24.9, "LAK": 25.2}, "the methods' range, as % of their mean": 2, "that resistivity along each axis, in r²SCAN": {"a": 23.9, "b": 23.2, "c": 26.7}, "that resistivity from the small cell, in r²SCAN": {"relaxed": 24.5, "with the host's atoms left on their sites": 24.7}, "the relaxed defect, in r²SCAN": {"nearest atoms' distances from it, Å (and those of their sites in the perfect crystal)": ["1 Si at 1.78 (1.59)", "1 Si at 1.79 (1.62)", "1 Ni at 1.92 (1.75)", "1 Ni at 1.96 (1.91)", "1 Ni at 1.97 (1.92)"], "largest move of a host atom, Å": 0.23, "distance from the site's middle, Å": 1.71, "swelling of the crystal at a fixed number of sites, Å³, from the stress": 5.4, "Bader charge, e": -1.98, "host atoms' median Bader charges, e": {"Si": 0.56}}, "search": {"starts": 8, "of which ended in this form": 2, "next lowest ends, in r²SCAN": [{"eV higher, in the large cell": 0.22, "nearest atoms": {"Si": 1, "Ni": 4}, "shortest distance, Å": 1.78}, {"eV higher, in the small cell": 0.65, "nearest atoms": {"Ni": 2, "Si": 2}, "shortest distance, Å": 1.83}, {"eV higher, in the small cell": 0.68, "nearest atoms": {"Ni": 4, "Si": 2}, "shortest distance, Å": 1.91}]}}, {"defect": "C bound to a vacancy on the Ni site 4c (number 2)", "the added resistivity in the dilute limit, in µΩ·cm per at.%, as a mean over directions": {"r²SCAN": 33.6, "PBEsol": 33.7, "RPBE": 34.5, "LAK": 34.3}, "the methods' range, as % of their mean": 3, "that resistivity along each axis, in r²SCAN": {"a": 30.4, "b": 31.7, "c": 38.7}, "that resistivity from the small cell, in r²SCAN": {"relaxed": 33.8, "with the host's atoms left on their sites": 28.0}, "the relaxed defect, in r²SCAN": {"nearest atoms' distances from it, Å (and those of their sites in the perfect crystal)": ["1 Ni at 1.93 (1.68)", "1 Si at 1.93 (1.98)", "1 Si at 1.96 (2.26)", "1 Ni at 2.00 (1.97)", "1 Si at 2.02 (2.23)", "1 Ni at 2.03 (2.03)"], "largest move of a host atom, Å": 0.37, "distance from the site's middle, Å": 1.15, "swelling of the crystal at a fixed number of sites, Å³, from the stress": 0.2, "Bader charge, e": -2.07, "host atoms' median Bader charges, e": {"Si": 0.56}}, "search": {"starts": 6, "of which ended in this form": 2, "next lowest ends, in r²SCAN": [{"eV higher, in the small cell": 0.32, "nearest atoms": {"Si": 2, "Ni": 3}, "shortest distance, Å": 1.78}, {"eV higher, in the small cell": 0.58, "nearest atoms": {"Si": 3, "Ni": 3}, "shortest distance, Å": 1.87}, {"eV higher, in the small cell": 0.63, "nearest atoms": {"Si": 3, "Ni": 3}, "shortest distance, Å": 1.88}]}}], "where it sits": {"about": "Each place's energy over the lowest one's, in eV, with any host atom that it replaces returned to the crystal. Vibrations are left out, and this doesn't say how much dissolves. The energies depend on the host's chemical potentials, and are given at the two outer bounds, where one of its own point defects costs nothing. A compound that forms a second phase first can stop an eV or more short of either. A functional is left out if those defects lack it, or if in it they would form by themselves. A place that is lowest at both bounds is lowest at any composition, and otherwise these don't settle it.", "at the bound that is rich in Ni": {"between the sites": {"r²SCAN": 0.96, "PBEsol": 0.94, "RPBE": 0.75}, "on the Si site": {"r²SCAN": 0.0, "PBEsol": 0.0, "RPBE": 0.0}, "bound to a vacancy on the Ni site 4c (number 1)": {"r²SCAN": 1.92, "PBEsol": 2.05, "RPBE": 1.64}, "bound to a vacancy on the Ni site 4c (number 2)": {"r²SCAN": 1.81, "PBEsol": 1.78, "RPBE": 1.61}}, "at the bound that is rich in Si": {"between the sites": {"r²SCAN": 0.27, "PBEsol": 0.25, "RPBE": 0.16}, "on the Si site": {"r²SCAN": 1.54, "PBEsol": 1.49, "RPBE": 1.45}, "bound to a vacancy on the Ni site 4c (number 1)": {"r²SCAN": 0.11, "PBEsol": 0.28, "RPBE": 0.03}, "bound to a vacancy on the Ni site 4c (number 2)": {"r²SCAN": 0.0, "PBEsol": 0.0, "RPBE": 0.0}}, "halfway between those": {"between the sites": {"r²SCAN": 0.0, "PBEsol": 0.0, "RPBE": 0.0}, "on the Si site": {"r²SCAN": 0.16, "PBEsol": 0.15, "RPBE": 0.27}, "bound to a vacancy on the Ni site 4c (number 1)": {"r²SCAN": 0.4, "PBEsol": 0.57, "RPBE": 0.38}, "bound to a vacancy on the Ni site 4c (number 2)": {"r²SCAN": 0.29, "PBEsol": 0.3, "RPBE": 0.35}}}, "series": ["The resistivity of C between the sites in conductors for wiring", "The resistivity of foreign atoms between the sites of Ni2Si", "The resistivity of C in place of an atom in conductors for wiring", "The resistivity of foreign atoms on the Si site of Ni2Si", "The resistivity of foreign atoms on the Ni site 4c (number 1) of Ni2Si", "The resistivity of foreign atoms on the Ni site 4c (number 2) of Ni2Si"], "structures, in r²SCAN": {"crystal": {"primitive vectors, Å": [[0.0, -3.699, 0.0], [-4.9287, 0.0, 0.0], [0.0, 0.0, -7.0117]], "atoms, Å": ["Si -1.0332 -2.7742 -6.2098", "Si -3.8955 -0.9247 -0.8019", "Si -3.4975 -2.7742 -4.3077", "Si -1.4312 -0.9247 -2.7039", "Ni -0.2097 -2.7742 -1.4455", "Ni -4.719 -0.9247 -5.5661", "Ni -2.6741 -2.7742 -2.0603", "Ni -2.2546 -0.9247 -4.9514", "Ni -0.8422 -2.7742 -3.9257", "Ni -4.0865 -0.9247 -3.086", "Ni -3.3066 -2.7742 -6.5918", "Ni -1.6221 -0.9247 -0.4198"], "supercell, in primitive vectors": [[0, 0, 2], [2, 2, 1], [-2, 2, -1]]}, "C between the sites": {"place in the crystal, Å": [0.0, 0.0, 0.0], "nearest atoms, from there": ["C 0 0 0", "Si 1.185 -0.999 -0.946", "Si -1.185 0.999 0.946", "Ni 0.188 -1.025 1.605", "Ni -0.188 1.025 -1.605", "Ni -1.673 -0.978 -0.413", "Ni 1.673 0.978 0.413", "Si -1.048 -2.817 0.809", "Si 1.048 2.817 -0.809", "Ni -0.21 -2.812 -1.464", "Ni 0.21 2.812 1.464", "Si -1.441 -0.936 -2.726", "Si 1.441 0.936 2.726", "Ni -2.275 -0.911 2.1", "Ni 2.275 0.911 -2.1", "Ni 1.63 -2.794 0.408", "Ni -1.63 2.794 -0.408", "Ni 0.829 -0.944 -3.148", "Ni -0.829 0.944 3.148", "Ni 2.684 -0.914 2.063", "Ni -2.684 0.914 -2.063", "Ni 3.37 -0.931 -0.412", "Ni -3.37 0.931 0.412", "Si -3.937 -0.929 -0.801", "Si 3.937 0.929 0.801", "Si 1.441 -2.777 2.71", "Si -1.441 2.777 -2.71"]}, "C on the Si site": {"place in the crystal, Å": [-1.033, -2.774, -6.21], "nearest atoms, from there": ["C -0.107 0 -0.344", "Ni 1.102 -1.397 0.427", "Ni 1.102 1.397 0.427", "Ni -2.037 0 -0.309", "Ni -0.625 -1.77 -1.235", "Ni -0.625 1.77 -1.235", "Ni 0.838 0 -2.099", "Ni 0.064 0 2.263", "Ni -1.237 -1.925 1.262", "Ni -1.237 1.925 1.262", "Ni 2.916 0 -0.436", "Si 2.427 0 1.854", "Si -2.434 0 1.929", "Si 2.188 -1.824 -1.654", "Si 2.188 1.824 -1.654", "Ni -1.66 0 -2.895", "Si 0.061 -3.601 0.003", "Si 0.061 3.601 0.003", "Si -2.873 -1.83 -1.586", "Si -2.873 1.83 -1.586", "Si -0.387 -1.845 -3.505", "Si -0.422 -1.848 3.499", "Si -0.422 1.848 3.499", "Si -0.387 1.845 -3.505", "Ni 1.827 -1.845 3.054", "Ni 1.827 1.845 3.054"]}, "C bound to a vacancy on the Ni site 4c (number 1)": {"place in the crystal, Å": [-0.21, -2.774, -1.446], "nearest atoms, from there": ["C 0.216 -0.923 1.424", "Si 1.208 1.833 0.638", "Si 1.357 -1.88 0.444", "Si -1.191 1.832 -1.213", "Ni -0.6 -0.003 -2.431", "Si -0.951 0.099 2.321", "Ni -2.444 -0.003 -0.611", "Ni 2.451 0.01 -0.617", "Si -1.185 -1.856 -1.251", "Ni -1.448 -1.894 1.03", "Ni -1.457 1.912 1.044", "Ni 1.865 0.041 1.873", "Ni 1.063 1.861 -1.629", "Ni 1.073 -1.886 -1.744", "Si 1.658 0.009 -2.849", "Ni 0.409 1.894 2.883", "Ni 0.392 -1.922 3.054", "Ni -3.151 0.014 1.855", "Ni -0.006 3.694 0.014", "Ni -0.001 -3.725 -0.037", "Ni 3.512 1.854 1.021", "Ni 3.554 -1.853 1.023", "Si -3.706 -1.848 0.646", "Si -3.703 1.86 0.641", "Si 3.677 -1.844 -1.278", "Si 3.701 1.855 -1.263", "Si -3.28 -0.001 -2.845"]}, "C bound to a vacancy on the Ni site 4c (number 2)": {"place in the crystal, Å": [-0.842, -2.774, -3.926], "nearest atoms, from there": ["C 0.272 1.053 -0.379", "Si 1.904 -0.04 -0.353", "Si -0.119 0.023 -2.068", "Si -0.66 1.732 1.173", "Si -0.581 -1.789 1.177", "Ni 0.602 -0.043 2.42", "Ni -1.425 -1.866 -1.014", "Ni -1.407 1.885 -1.076", "Ni 1.677 1.929 0.793", "Ni -1.879 -0.046 1.911", "Ni 1.682 -1.916 0.868", "Si -2.683 -0.013 -0.368", "Ni 1.049 -1.904 -1.63", "Ni 1.121 2.128 -1.736", "Ni 3.052 0.005 1.781", "Ni -2.378 -0.008 -2.618", "Ni 2.382 0.016 -2.617", "Ni -0.006 -3.69 0.009", "Ni 0.004 3.738 -0.025", "Ni -3.223 1.836 0.837", "Ni -3.252 -1.86 0.834", "Ni -0.739 -1.817 -3.456", "Ni -0.75 1.817 3.478", "Ni -0.745 1.831 -3.484", "Ni 3.491 1.742 -0.987", "Si 1.854 1.83 3.089"]}}, "run_times": ["r²SCAN relaxation of the perfect crystal in our DFT code (12 atoms): 24 s on 8 vCPUs (AMD EPYC).", "r²SCAN relaxations from several starts, without symmetry, in our DFT code, 5 runs (72 to 73 atoms): 432 to 3,334 s each on 16 vCPUs (AMD EPYC, Intel Xeon, Intel Xeon 6975P-C).", "r²SCAN search for lower electronic states in our DFT code, 4 runs (72 to 73 atoms): 324 to 2,205 s each on 16 vCPUs (AMD EPYC 9755, AMD EPYC 9R45, Intel Xeon 6975P-C, Intel Xeon Platinum 8488C).", "PBEsol stresses of the perfect crystal, for its volume, in our DFT code (12 atoms): 58 s on 8 vCPUs (AMD EPYC).", "PBEsol search for lower electronic states in our DFT code, 3 runs (72 to 73 atoms): 392 to 766 s each on 16 vCPUs (Intel Xeon 6975P-C).", "RPBE stresses of the perfect crystal, for its volume, in our DFT code (12 atoms): 58 s on 8 vCPUs (AMD EPYC).", "RPBE search for lower electronic states in our DFT code (73 atoms): 389 s on 16 vCPUs (Intel Xeon 6975P-C).", "r²SCAN relaxation in our DFT code, 8 runs (192 to 193 atoms): 475 to 1,708 s each on 16 vCPUs (AMD EPYC 9R45, Intel Xeon, Intel Xeon 6975P-C).", "r²SCAN residual resistivity in our DFT code, 11 runs (72 to 193 atoms): 356 to 1,301 s each on 16 vCPUs (AMD EPYC, AMD EPYC 9755, AMD EPYC 9R45, Intel Xeon, Intel Xeon 6975P-C, Intel Xeon Platinum 8488C).", "PBEsol residual resistivity in our DFT code, 4 runs (192 to 193 atoms): 545 to 901 s each on 16 vCPUs (AMD EPYC 9755, Intel Xeon, Intel Xeon 6975P-C).", "RPBE residual resistivity in our DFT code, 3 runs (192 to 193 atoms): 510 to 578 s each on 16 vCPUs (Intel Xeon, Intel Xeon 6975P-C).", "LAK stresses of the perfect crystal, for its volume, in our DFT code (12 atoms): 73 s on 8 vCPUs (AMD EPYC).", "LAK residual resistivity in our DFT code, 4 runs (192 to 193 atoms): 388 to 948 s each on 16 vCPUs (AMD EPYC 9R45, Intel Xeon, Intel Xeon 6975P-C).", "r²SCAN single point on the perfect supercell in our DFT code, 2 runs (72 to 192 atoms): 26 to 31 s each on 16 vCPUs (AMD EPYC).", "PBEsol single point on the perfect supercell in our DFT code (192 atoms): 29 s on 16 vCPUs (AMD EPYC).", "RPBE single point on the perfect supercell in our DFT code (192 atoms): 29 s on 16 vCPUs (AMD EPYC).", "r²SCAN stresses of the perfect crystal, for its volume, in our DFT code (12 atoms): 62 s on 8 vCPUs (AMD EPYC).", "RPBE search for lower electronic states in our DFT code, in which at least one calculation stopped for want of memory, 3 runs: 299 to 549 s each on 16 vCPUs (Intel Xeon 6975P-C).", "RPBE search for lower electronic states in our DFT code, 3 runs (72 atoms): 24 to 30 s each on one H100.", "PBEsol search for lower electronic states in our DFT code, in which at least one calculation stopped for want of memory: 625 s on 16 vCPUs (Intel Xeon 6975P-C).", "PBEsol search for lower electronic states in our DFT code (72 atoms): 26 s on one H100.", "RPBE residual resistivity in our DFT code, in which at least one calculation stopped for want of memory: 501 s on 16 vCPUs (Intel Xeon 6975P-C).", "RPBE residual resistivity in our DFT code (192 atoms): 27 s on one H100."]}